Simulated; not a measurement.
{"formula": "Mn2OF3", "space_group": "Imma", "property": "refractive index and optical absorption", "method": {"name": "r²SCAN+U by independent particles, moved to HSE06's gap, without excitons, local fields, phonons or spin–orbit coupling", "program": "dft", "known_error": "We have no test on magnets, and in our tests on 54 other crystals with direct gaps over 1.2 eV, it missed the refractive index measured below the gap by 3% on average."}, "notes": ["HSE06 can hold up moments and open a false gap in a compound that is really a metal, as many with one d electron or a mixed valence are.", "The onsets share the error of HSE06's gap. In our tests on 44 magnetic insulators of 3d metals, HSE06 missed the measured gap, mostly an edge of absorption, by 0.7 eV on average, and was usually too wide.", "Coordinates of k are in the reciprocal axes of the conventional cell.", "The remaining notes are on the crystal's structure and ground state.", "In our tests on five chlorides and bromides, the gap in r²SCAN with a U was up to 1.5 eV too narrow. We have tested no fluoride, whose gap may be several eV too narrow.", "r²SCAN+U can choose the wrong magnetic order, or give one to a crystal that really has none."], "caution": "Some of these results are doubtful; see the notes after them.", "structure": {"cell": {"a": 6.246, "b": 6.862, "c": 6.685}, "sites": [["Mn", "4c", 0.25, 0.25, 0.25], ["Mn", "4e", 0, 0.25, 0.7109], ["O", "4e", 0, 0.25, 0.4123], ["F", "4e", 0, 0.25, 0.0284], ["F", "8g", 0.25, 0.5436, 0.25]], "relaxed_in": "r²SCAN+U (U = 1.7 eV on Mn)", "starting_structure": "a calculated one from the Materials Project"}, "values": {"refractive_index_at_long_wavelengths": 2.15, "electronic_permittivity": 4.63, "refractive_index_at_589_nm": 3.31, "refractive_index_at_589_nm_by_polarisation": {"along a": 3.33, "along b": 2.58, "along c": 3.98}, "birefringence_at_long_wavelengths": 0.474, "birefringence_at_589_nm": 1.399, "abbe_number": null, "onset_of_direct_absorption_at_1_per_μm_eV": 1.46, "onset_above_band_gap_eV": 0.08, "onset_of_direct_absorption_at_10_per_μm_eV": 1.98, "direct_absorption_at_589_nm_per_μm": 34, "efficiency_of_an_ideal_solar_cell_0.5_μm_thick_by_direct_absorption_percent": 29.7}, "ground_state": {"method": "r²SCAN+U", "program": "dft", "energy_above_hull_meV_per_atom": 31, "magnetic_order": "ferromagnetic"}, "notes_on_the_results": {"notes": ["Every transition is moved up by 1.02 eV, which makes the least direct gap 1.37 eV, as in HSE06. That is also its band gap.", "The transition across r²SCAN+U's least direct gap, at the zone-boundary point k = (0.5, 0, 0.5), is forbidden or nearly so: its Kane energy 2|p|²/m is under 0.01 eV. No transition at that point up to 3.0 eV higher has a mean Kane energy of 1 eV.", "Some polarisation reaches 1 per μm at 1.42 eV, and at 1.84 eV all of them do, a spread of 0.42 eV. By axis, it is first reached at 1.45 eV along a, 1.84 eV along b and 1.42 eV along c.", "Up to 8 eV, the mean ε₂, smoothed by 0.1 eV, has peaks of 10 at 2.2 eV, 1.2 at 3.4 eV, 1.2 at 4.5 eV and 1.4 at 6.8 eV.", "Light of 589 nm lies above the direct gap, so the index there is the real part of a complex one, which we haven't tested and which can change fast with the wavelength. The mean index doesn't rise from 656 nm to 486, where it is 3.04 and 0.96, so it has no Abbe number.", "Sunlight (AM1.5G) offers 33.9 mA/cm² above the band gap of 1.37 eV, of which a film 500 nm thick on a mirror, with no reflection at its front, absorbs 30.0. With only the radiative loss of a perfect absorber with that gap, a film's efficiency would be 29.7%. That is as uncertain as the absorption near the edge.", "The shift exceeds the gap that it corrects, so the strength of the absorption near the edge is uncertain. Where that absorption is strong, the index is uncertain too, even at long wavelengths. In a magnet one shift for all transitions is crude, and those within an ion's own shell, which colour many such crystals, are missing."]}, "run_times": {"this_property": ["HSE06 single point with band energies (12 atoms, 45 k-points, bands at 6 k-points, spin-polarised): 31 s on 16 vCPUs (AMD EPYC).", "r²SCAN+U single point with independent-particle optics, 2 runs (12 atoms, 256 k-points, spin-polarised): 58 s (1 k-point for the optics, 35 empty bands) and 12 min (54 empty bands, k·p interpolation between the k-points) on 4 vCPUs (AMD EPYC).", "Together these used 61 vCPU-minutes."]}}